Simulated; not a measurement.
{"formula": "KCoF3", "space_group": "Pm-3m", "property": "refractive index and optical absorption", "method": {"name": "r²SCAN+U by independent particles, moved to HSE06's gap, without excitons, local fields, phonons or spin–orbit coupling", "program": "dft", "known_error": "We have no test on magnets, and in our tests on 54 other crystals with direct gaps over 1.2 eV, it missed the refractive index measured below the gap by 3% on average."}, "notes": ["Those differ slightly, which adds to the error of any difference between the runs, and can by itself fail a check.", "In a magnet one shift for all transitions is crude, and those within an ion's own shell, which colour many such crystals, are missing. Its magnetic order, with its orbitals, has less symmetry than the given structure, and so adds to any difference between polarisations. Domains, or warmth, would average that part out.", "The onsets share the error of HSE06's gap. In our tests on 44 magnetic insulators of 3d metals, HSE06 missed the measured gap, mostly an edge of absorption, by 0.7 eV on average, and was usually too wide.", "The remaining notes are on the crystal's structure and ground state.", "In our tests on five chlorides and bromides, the gap in r²SCAN with a U was up to 1.5 eV too narrow. We have tested no fluoride, whose gap may be several eV too narrow.", "r²SCAN+U can choose the wrong magnetic order, or give one to a crystal that really has none."], "values": {"refractive_index_at_long_wavelengths": 1.5, "electronic_permittivity": 2.25, "refractive_index_at_589_nm": 1.51, "abbe_number": 74, "onset_of_direct_absorption_at_1_per_μm_eV": 6.21, "onset_above_band_gap_eV": 1.14, "onset_of_direct_absorption_at_10_per_μm_eV": 7.34, "direct_absorption_at_589_nm_per_μm": 0, "efficiency_of_an_ideal_solar_cell_0.5_μm_thick_by_direct_absorption_percent": 0.0}, "measured": ["The measured electronic permittivity is 2.18, at room temperature, by infrared reflectivity, on a single crystal (Dubrovin, thesis, 2021).", "The measured refractive index is 1.468, on a powder (Swanson et al., NBS Monograph 25, Section 6, 1968).", "An index that is measured with visible or near-infrared light lies above its long-wavelength limit, and the more so the nearer the light is to the gap.", "Measured: electronic permittivity 2.25 (cubic perovskite).", "Measured: refractive index 1.475 (at 589 nm)."], "structure": {"cell": {"a": 4.064}, "sites": [["K", "1a", 0, 0, 0], ["Co", "1b", 0.5, 0.5, 0.5], ["F", "3c", 0, 0.5, 0.5]], "relaxed_in": "r²SCAN+U (U = 2.3 eV on Co)", "starting_structure": "a measured one from the Crystallography Open Database"}, "ground_state": {"method": "r²SCAN+U", "program": "dft", "energy_above_hull_meV_per_atom": 0, "magnetic_order": "antiferromagnetic"}, "notes_on_the_results": {"notes": ["Every transition is moved up by 1.22 eV, which makes the least direct gap 5.11 eV, as in HSE06. The band gap in HSE06 is 5.07 eV, and without phonons nothing is absorbed between the two.", "The transition across r²SCAN+U's least direct gap is forbidden or nearly so: its Kane energy 2|p|²/m is under 0.01 eV. No transition at that point up to 3.0 eV higher has a mean Kane energy of 1 eV.", "Direct absorption that is under 1 per μm, but can still matter in a thick piece, begins at the least direct gap of 5.11 eV.", "The polarisations' onsets lie close together: their spread, from where one reaches 1 per μm to where all do, is 0.01 eV.", "Up to 12 eV, the mean ε₂, smoothed, has peaks of 0.13 at 6.5 eV, 2.5 at 7.6 eV, 0.90 at 9.4 eV and 1.6 at 10.9 eV."]}, "run_times": {"this_property": ["HSE06 single point with band energies, 2 runs (10 atoms, 50 k-points, bands at 3 k-points, spin-polarised): 1.9 to 4.0 min each on 16 vCPUs (AMD EPYC).", "PBEsol+U single point (10 atoms, 16 k-points, spin-polarised): 5 s on 4 vCPUs (Intel Xeon).", "PBEsol+U search for the lowest filling of the orbitals (10 atoms, 16 k-points, spin-polarised, light settings): 24 s on 4 vCPUs (AMD EPYC).", "PBEsol+U single point, 3 runs (10 atoms, 16 k-points, spin-polarised): 4 to 6 s each on 4 vCPUs (AMD EPYC), summing to 14 s.", "r²SCAN+U single point with independent-particle optics, 2 runs (10 atoms, 7×7×7 k-mesh, spin-polarised): 31 s (1 k-point for the optics, 28 empty bands) and 5.0 min (40 empty bands) on 4 vCPUs (AMD EPYC).", "Together these used 2.0 vCPU-hours."]}}